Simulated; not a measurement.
{"formula": "Ag2HfF6", "space_group": "P2_1/c", "property": "electric field gradients and quadrupole couplings", "method": {"name": "r²SCAN", "program": "dft", "known_error": "In our tests on 74 crystals, 83 quadrupole couplings of various elements lay typically 10% from the measured ones, and within 25% four times in five, though small ones can be far off."}, "notes": ["The gradients are for atoms at rest. Vzz is the tensor's principal value of largest size. A coupling is the size of eQVzz/h, for the isotope's tabulated quadrupole moment Q (Stone, IAEA, INDC(NDS)-0833, 2021). A site's number counts its element's sites in the structure's order.", "Spin–orbit coupling is left out, which can move the gradients at and beside Hf. In our tests it moved some heavy elements' by next to nothing, and Bi's in Bi₂Se₃ by over half.", "The remaining notes are on the crystal's structure and ground state.", "r²SCAN puts Cu's and Ag's filled d levels too high, so such a compound's gap is typically 1 to 2 eV too narrow, and can close."], "caution": "Some of these results are doubtful; see the notes after them.", "structure": {"cell": {"a": 5.906, "b": 6.04, "c": 9.675, "beta": 118.43}, "sites": [["Ag", "4e", 0.322, 0.0718, 0.7688], ["Hf", "2a", 0, 0, 0], ["F", "4e", 0.0385, 0.1036, 0.2067], ["F", "4e", 0.2427, 0.7478, 0.1069], ["F", "4e", 0.3122, 0.1788, 0.04]], "relaxed_in": "r²SCAN", "starting_structure": "a calculated one from the Open Quantum Materials Database"}, "values": {"sites": {"Ag": {"Vzz_1e21_V_per_m2": 3.29, "asymmetry": 0.7}, "Hf": {"Vzz_1e21_V_per_m2": 7.68, "asymmetry": 0.36, "Vzz_axis": "at 80° to its shortest bond (to F)", "isotope": "177Hf", "quadrupole_coupling_size_MHz": 626, "highest_NQR_line_MHz": 132}, "F1": {"Vzz_1e21_V_per_m2": -3.96, "asymmetry": 0.44}, "F2": {"Vzz_1e21_V_per_m2": -4.02, "asymmetry": 0.99}, "F3": {"Vzz_1e21_V_per_m2": -1.61, "asymmetry": 0.48}}}, "ground_state": {"method": "r²SCAN", "program": "dft", "energy_above_hull_meV_per_atom": 74, "magnetic_order": "none"}, "notes_on_the_results": {"notes": ["Where the asymmetry is near 1, Vzz's sign and axis say little.", "The remaining notes are on the crystal's structure and ground state.", "The crystal's relaxation moved far from the starting structure.", "The crystal lies 74 meV per atom above another structure of this formula, one built by analogy with a form of K₂HfF₆, in space group C2/c."]}, "run_times": {"this_property": ["r²SCAN single point with electric field gradients (18 atoms, 120 k-points): 14 s on 16 vCPUs (Intel Xeon)."]}}